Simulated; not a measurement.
{"formula": "HgRhPuO6", "space_group": "P-31c", "property": "magnetic ordering temperature, exchange couplings and magnons", "method": {"name": "r²SCAN fit to collinear orders' energies, with a classical Monte Carlo", "program": "The DFT code and UppASD 6.0.2", "known_error": "Our tests had too few crystals with such spins to give its error."}, "notes": ["The couplings are from the energies of collinear orders, with the relaxed crystal held. 10 runs were made, in cells of up to 36 atoms. The k-meshes have 48 to 108 points.", "The Curie–Weiss temperature is much rougher than an ordering temperature, and can have the wrong sign where couplings compete.", "With the same couplings, quantum spins S would have mean-field and Curie–Weiss temperatures (S + 1)/S times as large as these classical ones.", "The remaining notes are on the crystal's structure and ground state.", "A partly filled 5f shell has several states in r²SCAN, and a calculation can end in one that is up to 0.1 eV per atom above the lowest, with another gap and another ranking of the magnetic orders.", "r²SCAN puts the filled 5f levels of plutonium too high and the empty ones too low, so the real gap may be much wider than r²SCAN's, as it was by 1.5 to 2 eV in our tests of three dioxides.", "The ground state's two gaps alone don't show whether spin–orbit coupling has inverted the bands.", "With spin–orbit coupling a gap in r²SCAN is usually too narrow, unless the bands are inverted, so it needn't be nearer the real one than the gap without.", "r²SCAN can choose the wrong magnetic order, or give one to a crystal that really has none."], "caution": "Some of these results are doubtful; see the notes after them.", "structure": {"cell": {"a": 5.21, "c": 10.219}, "sites": [["Hg", "2b", 0, 0, 0], ["Rh", "2c", "1/3", "2/3", 0.25], ["Pu", "2d", "2/3", "1/3", 0.25], ["O", "12i", 0.0029, 0.3558, 0.1405]], "relaxed_in": "r²SCAN", "starting_structure": "a calculated one from the Alexandria database"}, "values": {"neel_temperature_K": null}, "ground_state": {"method": "r²SCAN", "program": "dft", "energy_above_hull_meV_per_atom": 121, "magnetic_order": "antiferromagnetic"}, "notes_on_the_results": {"notes": ["Because of the f moments of Pu, none of the figures below is given as a value.", "They are fitted to E = −Σ J e·e over pairs of unit vectors, so a positive J favours parallel spins. There are 3 couplings, out to 7.9 Å, which take in those of longer bonds. The fit misses the energies by 0.01 meV per spin, where those energies span 2.6 meV per spin. The spins are Pu 1.0 μB, as their shares of the net moment when all are parallel. Spin–orbit coupling is left out, and the functional describes the f moments of Pu badly, so what follows may be far from the truth.", "The chief couplings in meV, each with the first atom's number of such neighbours and how their spins lie: Pu–Pu +0.36 (6 at 5.21 Å, parallel), −0.29 (6 at 5.93 Å, opposed), +0.01 (6 at 7.89 Å, opposed).", "All of one atom's couplings add up to: Pu +3.90 meV. In such a sum each counts as positive where it favours this order. In the model, parallel spins lie 1.7 meV per spin above this order, with the structure held.", "In the model this order is stable against every small turn, so no spiral, canting or other order lies lower.", "In a classical Monte Carlo (UppASD) it orders at 12 K, against 15 K in mean field. The Curie–Weiss temperature is +1.7 K for these classical spins.", "Magnons, by UppASD's linear spin-wave theory without anisotropy: their band is 10.0 meV wide, and long waves travel at 2.7 km/s.", "The remaining notes are on the crystal's structure and ground state.", "The ground state's moments on plutonium are the spins alone, without the orbital moments that spin–orbit coupling brings. The real moments on plutonium, and their order, may be quite different, or they may vanish."]}, "run_times": {"this_property": ["r²SCAN single point, 2 runs (18 atoms, 108 k-points, spin-polarised): 67 s to 1.9 min each on 4 vCPUs (Intel Xeon).", "r²SCAN single point, 8 runs (36 atoms, spin-polarised): from 44 s (48 k-points) to 3.0 min (54 k-points) on 16 vCPUs (Intel Xeon), summing to 12 min.", "UppASD, classical Heisenberg Monte Carlo temperature scan with the model's ground state and spin waves (2 spins and 18 couplings per cell, supercells of some thousands of spins): 23 s on 16 vCPUs (AMD EPYC).", "Together these used 3.5 vCPU-hours."]}}